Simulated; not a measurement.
{"formula": "PtS2", "space_group": "R-3m", "property": "effective masses", "method": {"name": "r²SCAN+rVV10 without spin–orbit coupling or phonons, as the bare bands' conductivity masses, averaged over each edge's carriers at 300 K", "program": "The DFT code and BoltzTraP2 26.3.1", "known_error": "In our tests against HSE06 with spin–orbit coupling, r²SCAN's mean masses were 8% off for the electrons of 12 semiconductors and 13% off for the holes of nine, which were mostly too light."}, "notes": ["A carrier's mass is the harmonic mean over directions.", "The distance to the next band is the least at one k-point, among the states within 0.1 eV of the edge.", "Spin–orbit coupling on its heavy atoms can change the masses markedly.", "Coordinates of k are in the reciprocal axes of the conventional cell.", "The remaining notes are on the crystal's structure and ground state.", "The gap in r²SCAN+rVV10 is typically 20 to 30% too narrow, by our tests."], "caution": "Some of these results are doubtful; see the notes after them.", "values": {"electron_mass_mₑ": 0.51, "electron_masses_by_direction_mₑ": {"in the ab plane": 0.47, "along c": 0.61}, "electron_density_of_states_mass_mₑ": 1.9, "effective_density_of_conduction_states_at_300_K_per_cm3": 6.8e+19, "conduction_bottom_at": "near k = (0.25, 0.25, 0)", "distance_to_the_next_conduction_band_eV": 1.25, "hole_mass_mₑ": 1.2, "hole_masses_by_direction_mₑ": {"in the ab plane": 1.0, "along c": 2.1}, "hole_density_of_states_mass_mₑ": 5.4, "effective_density_of_valence_states_at_300_K_per_cm3": 3.1e+20, "valence_top_at": "near k = (0.17, 0, 0.67)", "distance_to_the_next_valence_band_eV": 0.49}, "structure": {"cell": {"a": 3.529, "c": 16.569}, "sites": [["Pt", "3a", 0, 0, 0], ["S", "6c", 0, 0, 0.2583]], "relaxed_in": "r²SCAN+rVV10", "starting_structure": "a calculated one from the Open Quantum Materials Database"}, "ground_state": {"method": "r²SCAN+rVV10", "program": "dft", "energy_above_hull_meV_per_atom": 9, "magnetic_order": "none"}, "notes_on_the_results": {"notes": ["HSE06 puts the valence top near k = (0, 0.12, 0.25), so the holes' masses may differ from these.", "The remaining notes are on the crystal's structure and ground state.", "The crystal lies 9 meV per atom above another structure of this formula, a measured one (COD 1541044) in space group P-3m1."]}, "run_times": {"this_property": ["r²SCAN+rVV10 single point with band energies, 6 runs (3 atoms, 196 k-points): from 4 s (bands at 2 k-points) to 11 s (bands at 320 k-points) on 4 vCPUs (Intel Xeon), summing to 41 s.", "BoltzTraP2, band interpolation and Boltzmann transport (3 atoms, 2 bands, 617 irreducible k-points): 10 s on 4 vCPUs (AMD EPYC).", "Together these used 3.4 vCPU-minutes."]}}